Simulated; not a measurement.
{"formula": "Fe2IrSi", "space_group": "Immm", "property": "plasma frequency and Fermi velocity", "method": {"name": "r²SCAN", "program": "The DFT code and BoltzTraP2 26.3.1", "known_error": "In our tests on 28 metals, its plasma frequencies missed the measured ones by 13% in the median and were mostly too high, most of all in the magnets Fe and FeSn, at 1.7 and 2.6 times the measured."}, "notes": ["BoltzTraP2 interpolated the bands from 645 irreducible k-points. The sums over the Fermi surface are at 300 K, without spin–orbit coupling. The plasma frequency is Drude's, unscreened. All electrons are taken to have one mean free path λ, which isn't calculated. Correlations that make electrons heavier are left out.", "These are the figures of the magnetic order that is given, and can change much with that order.", "The remaining notes are on the crystal's structure and ground state.", "r²SCAN puts the magnetic metals Cr, Fe and Co too low in energy beside many of their compounds, so one that has been made can seem unstable, most of all where that element is among its competing phases.", "r²SCAN can give a metal moments that are too large, or that the real one lacks, and can choose the wrong order."], "structure": {"cell": {"a": 2.833, "b": 4.064, "c": 8.579}, "sites": [["Fe", "4i", 0, 0, 0.2595], ["Ir", "2b", 0, 0.5, 0.5], ["Si", "2d", 0.5, 0, 0.5]], "relaxed_in": "r²SCAN", "starting_structure": "a calculated one from the Alexandria database"}, "values": {"plasma_frequency_eV": 5.31, "rms_fermi_velocity_1e5_m_per_s": 5.64, "resistivity_times_mean_free_path_1e-16_ohm_m2": 11.0, "lowest_plasma_frequency_eV": 4.3, "highest_plasma_frequency_eV": 6.2, "resistivity_times_mean_free_path_along_best_axis_1e-16_ohm_m2": 8.06, "resistivity_times_mean_free_path_along_worst_axis_1e-16_ohm_m2": 17.7, "spin_polarisation_of_current_percent": 37}, "ground_state": {"method": "r²SCAN", "program": "dft", "energy_above_hull_meV_per_atom": 94, "magnetic_order": "ferromagnetic"}, "notes_on_the_results": {"notes": ["The plasma frequency is 6.20 eV along b, 5.25 along a and 4.30 along c, with a root mean square of 5.31.", "The resistivity times λ is 8.06 × 10⁻¹⁶ Ω m² along b, 10.7 along a and 17.7 along c, with a harmonic mean of 11.0.", "The mean plasma frequency is 4.40 eV for the majority spin and 2.97 eV for the minority spin, which add in squares. In these sums the two spins have 0.15 and 0.27 states per eV and atom, with root-mean-square velocities of 7.76 and 3.96 × 10⁵ m/s. With one relaxation time, the current's spin polarisation is 37%, in favour of the majority spin.", "The remaining notes are on the crystal's structure and ground state.", "The crystal lies 94 meV per atom above another structure of this formula, one from our own calculations in space group P4/nmm."]}, "run_times": {"this_property": ["r²SCAN single point with band energies, 3 runs (4 atoms, 4,320 k-points, spin-polarised): from 18 s (bands at 249 k-points) to 26 s (bands at 320 k-points) on 16 vCPUs (Intel Xeon), summing to 63 s.", "BoltzTraP2, band interpolation and Boltzmann transport, 2 runs (4 atoms, 5 bands): 11 s (249 irreducible k-points) and 11 s (645 irreducible k-points) on 4 vCPUs (AMD EPYC).", "Together these used 18 vCPU-minutes."]}}